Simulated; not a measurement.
{"formula": "Gd2GeCl2", "space_group": "P-3m1", "property": "lattice thermal conductivity", "of": {"temperature_K": 600}, "method": {"name": "the phonons' Boltzmann equation with three-phonon, four-phonon and isotope scattering but none by spins, and wave-like tunnelling between branches, on forces from r²SCAN+rVV10", "program": "The DFT code, phono3py 4.13 and FourPhonon 1.3, with our own scripts for the force constants", "known_error": "In our test of r²SCAN+rVV10 near 300 K on 14 crystals of layers or chains, and none of molecules, it was typically a factor of 1.4 from the measured value, and mostly too high. None of those was a metal or a magnet, or held hydrogen."}, "notes": ["The crystal is taken as perfectly ordered, and any mixing of its elements on one kind of site, as in a solid solution, would usually lower the conductivity, and greatly if their masses differ widely.", "The conductivity is a mean over directions, for the perfect lattice as it is at 0 K, whether or not that survives to this temperature.", "The force constants were fitted to the forces in 68 randomly displaced supercells, without the long-range forces of Born charges, for which the crystal's gap in r²SCAN+rVV10 is too narrow.", "Across weak bonds the value is the least sure: in three layered crystals, other random supercells moved it by 11 to 24%, and the ratio of the best direction to the worst by up to 37%.", "The strongest bonds set the cubic forces' share, which says little of a loosely held atom.", "The carriers' medians are weighted by the heat that each mode carries, and that of the free path needn't be the product of the other two. These medians follow whichever modes still carry the heat, so more scattering can raise them.", "The carriers' speed along a direction is only its part that way, and the figures that name no direction are of the mean.", "Branches are counted from the lowest at each wavevector.", "The phonons' mesh has 2,601 wavevectors, and a listed mode's share of the heat is that of all its equivalent wavevectors together. The modes nearest Γ also stand for the longer waves that the mesh misses, so their shares, and those of the lowest frequencies, depend on the mesh.", "Tunnelling between branches is in the conductivity, and is left out of the shares of the heat and of the medians.", "The heat capacity and the diffusivity too are the vibrations' alone.", "Wavevectors q are in the reciprocal axes of the conventional cell.", "The remaining notes are on the crystal's structure and ground state.", "r²SCAN+rVV10 can choose the wrong magnetic order, or give one to a crystal that really has none."], "caution": "Some of these results are doubtful; see the notes after them.", "structure": {"cell": {"a": 4.123, "c": 9.106}, "sites": [["Gd", "2d", "1/3", "2/3", 0.1794], ["Ge", "1a", 0, 0, 0], ["Cl", "2d", "1/3", "2/3", 0.6513]], "relaxed_in": "r²SCAN+rVV10", "starting_structure": "a calculated one, made by putting other elements into a structure from the Materials Project or the Crystallography Open Database and relaxing it with the learned potential PET-OMat"}, "values": {"conductivity_W_per_m_K": 2.8, "conductivity_by_axis_W_per_m_K": {"a": 3.9, "b": 3.9, "c": 0.49}, "isotopically_pure_conductivity_W_per_m_K": 2.8, "conductivity_in_100_nm_grains_W_per_m_K": 2.2, "conductivity_by_axis_within_one_100_nm_grain_W_per_m_K": {"a": 3.1, "b": 3.1, "c": 0.36}, "frequency_below_which_heat_is_carried_in_100_nm_grains_cm-1": {"50%": 56, "90%": 115}, "percent_of_heat_by_the_lowest_three_branches_in_100_nm_grains": 79, "lattice_thermal_diffusivity_mm2_per_s": 1.8, "isochoric_heat_capacity_MJ_per_m3_K": 1.53, "heat_carriers": {"median_free_path_nm": 17, "median_speed_km_per_s": 2.0, "median_lifetime_ps": 8.0, "percent_of_heat_capacity_that_carries_half_the_heat": 2.9}, "heat_carriers_along_the_best_direction": {"median_speed_km_per_s": 1.7, "median_lifetime_ps": 7.9, "percent_of_heat_capacity_that_carries_half_the_heat": 1.9}, "heat_carriers_along_the_worst_direction": {"median_speed_km_per_s": 0.72, "median_lifetime_ps": 19, "percent_of_heat_capacity_that_carries_half_the_heat": 0.19}, "frequency_below_which_heat_is_carried_cm-1": {"50%": 54, "90%": 108}, "percent_of_heat_by_frequency_cm-1": {"0 to 20": 11, "20 to 40": 25, "40 to 60": 24, "60 to 80": 20, "80 to 100": 7, "100 to 120": 5, "120 to 140": 2, "over 140": 5}, "percent_of_heat_by_branch": {"1": 24, "2": 26, "3": 33, "4": 4, "5": 3, "6": 5, "7 to 15": 5}, "modes_that_carry_the_most_heat": [{"branch": 3, "at": "q = (1/17, 0, 0)", "equivalent_wavevectors": 6, "frequency_cm-1": 22, "speed_km_per_s": 3.9, "lifetime_ps": 41, "percent_of_heat": 3.5}, {"branch": 3, "at": "q = (1/17, 0, 1/9)", "equivalent_wavevectors": 6, "frequency_cm-1": 23, "speed_km_per_s": 3.6, "lifetime_ps": 44, "percent_of_heat": 2.6}, {"branch": 2, "at": "q = (1/17, 0, 0)", "equivalent_wavevectors": 6, "frequency_cm-1": 13, "speed_km_per_s": 2.3, "lifetime_ps": 83, "percent_of_heat": 2.4}, {"branch": 2, "at": "q = (0, 1/17, 1/9)", "equivalent_wavevectors": 6, "frequency_cm-1": 14, "speed_km_per_s": 2.1, "lifetime_ps": 89, "percent_of_heat": 1.8}, {"branch": 3, "at": "q = (1/17, 1/17, 1/9)", "equivalent_wavevectors": 12, "frequency_cm-1": 38, "speed_km_per_s": 3.6, "lifetime_ps": 13, "percent_of_heat": 1.2}, {"branch": 3, "at": "q = (0, 1/17, 1/9)", "equivalent_wavevectors": 6, "frequency_cm-1": 24, "speed_km_per_s": 3.6, "lifetime_ps": 19, "percent_of_heat": 1.1}, {"branch": 3, "at": "q = (1/17, 1/17, 0)", "equivalent_wavevectors": 6, "frequency_cm-1": 37, "speed_km_per_s": 3.7, "lifetime_ps": 16, "percent_of_heat": 0.9}, {"branch": 2, "at": "q = (1/17, 0, 1/9)", "equivalent_wavevectors": 6, "frequency_cm-1": 15, "speed_km_per_s": 2.2, "lifetime_ps": 40, "percent_of_heat": 0.8}], "heat_capacity_weighted_anharmonic_linewidth_percent_of_frequency": 2.6, "that_linewidth_without_four_phonon_scattering_percent": 1.3, "cubic_forces_at_classical_thermal_displacements_percent_of_harmonic": 29, "four_phonon_percent_of_heat_carrying_phonons_scattering": 11, "tunnelling_percent_of_conductivity": 3}, "ground_state": {"method": "r²SCAN+rVV10", "program": "dft", "energy_above_hull_meV_per_atom": 0, "magnetic_order": "antiferromagnetic"}, "notes_on_the_results": {"notes": ["The forces are those of the antiferromagnetic state that was calculated, at 0 K. Its spins then have less symmetry than the crystal, so the fit averages the force constants over their domains, and misses the harmonic forces by 1.8%. Heat that the spins carry is left out, and so is their scattering of phonons. That scattering would lower the lattice's part, above all where the spins are disordered. In our test at 300 K, MnF₂, MnO and MnTe, and NiO and Fe₂O₃ with a U, came out at 0.7 to 1.4 times their measured conductivities, but Cr₂O₃ at 3.4 times.", "The conductivity would be 15% higher without four-phonon scattering, and 5% lower in the relaxation-time approximation.", "Our own correction for the longest sound waves, which phono3py's mesh samples poorly, gives 6% of the conductivity.", "The grains' walls are taken to scatter every phonon. The conductivity in grains includes 0.09 W/(m K) of tunnelling, which was calculated again with the walls' scattering added to the modes' widths. The values by axis within one grain include tunnelling.", "Tunnelling isn't calculated again for the mean values without four-phonon scattering and with one isotope of each element, but is held at 0.09 W/(m K).", "By the fitted force constants, the lowest optical mode at Γ is 80 cm⁻¹, moving the atoms mostly perpendicular to c, with 87% of its kinetic energy on Gd and 13% on Cl; and the lowest mode of the waves that double the cell, at A, is 20 cm⁻¹, moving the atoms mostly perpendicular to c, with 72% of its kinetic energy on Gd, 16% on Ge and 12% on Cl. Under 40 cm⁻¹ the fit can be off by tens of cm⁻¹, and can hide a weak instability. A mode can be low because its atoms are heavy, so these shares needn't show which atom is held most loosely.", "A separate calculation of its harmonic spectrum, by frozen waves, found no imaginary mode at its own wavevectors.", "The remaining notes are on the crystal's structure and ground state.", "In r²SCAN+rVV10, a gap as narrow as this crystal's is often half the real one, or less."]}, "run_times": {"this_property": ["Drawing of randomly displaced supercells: 1 s on 4 vCPUs (AMD EPYC).", "r²SCAN+rVV10 single point, 72 runs (spin-polarised): from 26 s (30 atoms, 3×3×3 k-mesh) to 6.6 min (50 atoms, 40 k-points) on 16 vCPUs, summing to 2.5 h.", "phono3py and FourPhonon, phonon Boltzmann transport with three-phonon scattering and randomly sampled four-phonon processes, after a fit of force constants to given forces (5 atoms, 2,601 three-phonon q-points): 2.8 min on 16 vCPUs (Intel Xeon).", "Together these used 40 vCPU-hours."]}}